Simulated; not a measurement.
{"formula": "NbI5", "space_group": "P-1", "property": "relaxed structure and ground state", "method": {"name": "PBEsol", "program": "dft", "in_general": "The crystal is relaxed with density functional theory in a plane-wave PAW code, using PBEsol, a GGA functional, with spin. DFT starts from a learned potential's guess (PET-MAD or PET-OMat) where that lies near the starting structure, and from the starting structure too where the guess goes far. A few collinear magnetic orders are tried wherever a moment survives, and the relaxation keeps the starting symmetry unless such an order lowers it. All this is at 0 K, for perfectly ordered crystals, without zero-point energy, spin–orbit coupling, a Hubbard U or long-range dispersion forces.", "caveats": ["Spin–orbit coupling, which is left out, may narrow this gap. In our tests on 207 iodides, pooled over methods from PBE and r²SCAN to hybrids and G₀W₀, it took 0.2 eV off the gap in the median, and up to 0.5."]}, "values": {"volume_Å3_per_atom": 37.22, "density_g_per_cm3": 5.41, "formation_energy_eV_per_atom": -0.419, "band_gap_eV": 0.63, "least_direct_gap_eV": 0.75, "magnetic_order": "none"}, "structure": {"cell": {"a": 7, "b": 7.522, "c": 10.194, "alpha": 108.93, "beta": 90.98, "gamma": 116.36}, "sites": [["Nb", "2i", 0.1067, 0.2232, 0.224], ["I", "2i", 0.0767, 0.8158, 0.5559], ["I", "2i", 0.1283, 0.6099, 0.8495], ["I", "2i", 0.2444, 0.1899, 0.9537], ["I", "2i", 0.3178, 0.0043, 0.2511], ["I", "2i", 0.4619, 0.5952, 0.3362]], "relaxed_in": "PBEsol", "starting_structure": "a measured one from the Crystallography Open Database", "before_relaxation": {"space_group": "P-1", "cell": {"a": 6.977, "b": 7.591, "c": 10.322, "alpha": 109.07, "beta": 90.93, "gamma": 116.17}, "sites": [["Nb", "2i", 0.1066, 0.2243, 0.2242], ["I", "2i", 0.0781, 0.8134, 0.5585], ["I", "2i", 0.1271, 0.6116, 0.8508], ["I", "2i", 0.2483, 0.1893, 0.9545], ["I", "2i", 0.3154, 0.0051, 0.2512], ["I", "2i", 0.4618, 0.5921, 0.3364]]}}, "measured": ["Measured at an unlisted temperature: a = 6.977 Å, b = 7.591 Å, c = 10.322 Å, α = 109.07°, β = 90.93° and γ = 116.17° (Zeitschrift für Naturforschung B 35, 12, 1980; COD 7221145). The relaxed volume is 1.9% smaller. In the measured cell, the relaxed fractional coordinates put every atom within 0.04 Å of its measured place."], "notes_on_the_results": {"notes": ["Relaxed NbI₅: space group P-1, 12 atoms in the primitive cell, 37.22 Å³ per atom, 5.41 g/cm³", "Neighbours: Nb has 6 I at 2.64 to 2.91 Å [NbI₆ octahedron, uneven bonds, angles 80 to 103°]. I1 has 1 Nb at 2.64 Å. I2 has 1 Nb at 2.69 Å. I3 has 2 Nb at 2.90 and 2.91 Å (100° apart). I4 has 1 Nb at 2.72 Å. I5 has 1 Nb at 2.64 Å.", "The strongest bonds, judged by their lengths, form separate Nb₂I₁₀ groups, and the shortest contact between those is I–I at 3.85 Å.", "Formation energy: −0.419 eV per atom, from bcc Nb (space group Im-3m) and solid I₂ (space group Cmce).", "Magnetism: no moments survive from a start with parallel spins.", "Band gap (PBEsol): 0.63 eV, indirect, from Γ to a point near k = (0.33, 0.14, −0.34). The least direct gap is 0.75 eV, at Γ. Spin–orbit coupling, which is left out, may narrow this gap. In our tests on 207 iodides, pooled over methods from PBE and r²SCAN to hybrids and G₀W₀, it took 0.2 eV off the gap in the median, and up to 0.5. Here k is in the reciprocal axes of the conventional cell."]}, "run_times": {"this_calculation": ["PBEsol single point (12 atoms, 24 k-points, spin-polarised): 26 s on 4 vCPUs (AMD EPYC).", "PBEsol single point (12 atoms, 144 k-points): 11 s on 16 vCPUs (AMD EPYC).", "PBEsol relaxation, 2 runs (12 atoms): 12 s (90 k-points, 2 steps) and 18 s (48 k-points, 8 steps) on 16 vCPUs (AMD EPYC).", "PBEsol single point with band energies (12 atoms, 60 k-points, bands at 190 k-points): 17 s on 16 vCPUs (AMD EPYC).", "PBEsol single point with band energies (12 atoms, 60 k-points, bands at 22 k-points): 22 s on 4 vCPUs (AMD EPYC).", "Together these used 19 vCPU-minutes."]}}